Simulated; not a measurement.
{"series": "recombinative desorption, as the cover of the other sites changes (reaction: Cl* + H* → HCl(g); crystal: Si; face: (001)-2×1; top layers: with its top two layers of Ge; at neighbouring atoms of two dimers in one row (Ge–Cl and Ge–H))", "what_changes": "the cover of the other sites", "about": "These values are gathered from the members' own records, and the series may have further members that aren't given here. A pair of members is compared in the methods that have both. The methods disagree on it if two put it in opposite orders, each by more than any stated margin, and it's otherwise too close to tell if one is within that margin. Signs are counted likewise. A percentage is null where the mean size is within the margin. Agreement between methods doesn't show that they're right.", "quantities": [{"quantity": "the barrier from the lowest earlier minimum on the surface to the saddle, in eV", "methods_and_checks": [{"for": ["H"], "about": "Plane-wave PAW DFT on slabs in the DFT code, with no zero-point terms. A learned potential proposed the structures, r²SCAN+rVV10 converged them, and any other method is a single point on those. This sort of step missed our check against measurements. Against 6 measured barriers to the desorption of H₂ from Si, Ge and diamond, and of HCl and HBr from Ge, with zero-point terms added and the lowest of our mechanisms for each, r²SCAN+rVV10 was off by 0.33 eV on average (15% of their mean size), and too high in 4. On the same structures the error was 0.34 eV (15%) in HSE06-D3(BJ), 0.43 eV (19%) in rev-vdW-DF2, 0.49 eV (21%) in RPBE. Of 8 differences over 0.3 eV between those cases, r²SCAN+rVV10 had the right sign in 8, and was off by 0.63 eV (39%) on average. Most of the references rest on desorption peaks with an assumed prefactor, and are uncertain by about 15%. The largest misses, on diamond, are each for one mechanism. RPBE has no dispersion term, so can put a state that dispersion binds, as it does a large adsorbed molecule, far too high. The methods' agreement is therefore also counted without it. A value “on a cluster” is a hybrid's on the slab, corrected to the named method on a cluster that is cut from it, and so isn't independent of that hybrid's."}, {"for": ["none"], "about": "Plane-wave PAW DFT on slabs in the DFT code, with no zero-point terms. A learned potential proposed the structures, r²SCAN+rVV10 converged them, and any other method is a single point on those. This sort of step missed our check against measurements. Against 6 measured barriers to the desorption of H₂ from Si, Ge and diamond, and of HCl and HBr from Ge, with zero-point terms added and the lowest of our mechanisms for each, r²SCAN+rVV10 was off by 0.33 eV on average (15% of their mean size), and too high in 4. On the same structures the error was 0.34 eV (15%) in HSE06-D3(BJ), 0.43 eV (19%) in rev-vdW-DF2, 0.49 eV (21%) in RPBE. Of 8 differences over 0.3 eV between those cases, r²SCAN+rVV10 had the right sign in 8, and was off by 0.63 eV (39%) on average. Most of the references rest on desorption peaks with an assumed prefactor, and are uncertain by about 15%. The largest misses, on diamond, are each for one mechanism. RPBE has no dispersion term, so can put a state that dispersion binds, as it does a large adsorbed molecule, far too high. The methods' agreement is therefore also counted without it."}], "members": [{"member": "H", "note": "Its own record lists a doubt. Its saddle is very loose, or another motion's.", "r²SCAN+rVV10": 2.08, "HSE06-D3(BJ)": 2.04, "rev-vdW-DF2": 1.69, "RPBE": 1.7, "ωB97M-V on a cluster": 2.11}, {"member": "none", "note": "Its own record lists a doubt.", "r²SCAN+rVV10": 1.27, "HSE06-D3(BJ)": 1.24, "rev-vdW-DF2": 1.05, "RPBE": 1.07}], "agreement": {"margin": 0.03, "all methods but RPBE and ωB97M-V on a cluster": {"on_each_member's_sign": {"agree": 2, "disagree": 0}, "on_each_pair's_order": {"agree": 1, "disagree": 0}}, "all methods": {"on_each_member's_sign": {"agree": 2, "disagree": 0}, "on_each_pair's_order": {"agree": 1, "disagree": 0}}, "HSE06-D3(BJ) against r²SCAN+rVV10": {"on_each_member's_sign": {"agree": 2, "disagree": 0}, "on_each_pair's_order": {"agree": 1, "disagree": 0}, "mean_difference": -0.035, "mean_absolute_difference_as_percent_of_the_mean_size": 2.1, "mean_absolute_difference_in_changes_between_members_as_percent_of_their_mean_size": 1.2}, "rev-vdW-DF2 against r²SCAN+rVV10": {"on_each_member's_sign": {"agree": 2, "disagree": 0}, "on_each_pair's_order": {"agree": 1, "disagree": 0}, "mean_difference": -0.305, "mean_absolute_difference_as_percent_of_the_mean_size": 18.2, "mean_absolute_difference_in_changes_between_members_as_percent_of_their_mean_size": 21.0}, "RPBE against r²SCAN+rVV10": {"on_each_member's_sign": {"agree": 2, "disagree": 0}, "on_each_pair's_order": {"agree": 1, "disagree": 0}, "mean_difference": -0.29, "mean_absolute_difference_as_percent_of_the_mean_size": 17.3, "mean_absolute_difference_in_changes_between_members_as_percent_of_their_mean_size": 22.2}}}, {"quantity": "the largest rise on the whole way from the reactants to the products, any desorption included, in eV", "methods_and_checks": [{"for": ["H"], "about": "Plane-wave PAW DFT on slabs in the DFT code, with no zero-point terms. A learned potential proposed the structures, r²SCAN+rVV10 converged them, and any other method is a single point on those. This sort of step missed our check against measurements. Against 6 measured barriers to the desorption of H₂ from Si, Ge and diamond, and of HCl and HBr from Ge, with zero-point terms added and the lowest of our mechanisms for each, r²SCAN+rVV10 was off by 0.33 eV on average (15% of their mean size), and too high in 4. On the same structures the error was 0.34 eV (15%) in HSE06-D3(BJ), 0.43 eV (19%) in rev-vdW-DF2, 0.49 eV (21%) in RPBE. Of 8 differences over 0.3 eV between those cases, r²SCAN+rVV10 had the right sign in 8, and was off by 0.63 eV (39%) on average. Most of the references rest on desorption peaks with an assumed prefactor, and are uncertain by about 15%. The largest misses, on diamond, are each for one mechanism. RPBE has no dispersion term, so can put a state that dispersion binds, as it does a large adsorbed molecule, far too high. The methods' agreement is therefore also counted without it. A value “on a cluster” is a hybrid's on the slab, corrected to the named method on a cluster that is cut from it, and so isn't independent of that hybrid's."}, {"for": ["none"], "about": "Plane-wave PAW DFT on slabs in the DFT code, with no zero-point terms. A learned potential proposed the structures, r²SCAN+rVV10 converged them, and any other method is a single point on those. This sort of step missed our check against measurements. Against 6 measured barriers to the desorption of H₂ from Si, Ge and diamond, and of HCl and HBr from Ge, with zero-point terms added and the lowest of our mechanisms for each, r²SCAN+rVV10 was off by 0.33 eV on average (15% of their mean size), and too high in 4. On the same structures the error was 0.34 eV (15%) in HSE06-D3(BJ), 0.43 eV (19%) in rev-vdW-DF2, 0.49 eV (21%) in RPBE. Of 8 differences over 0.3 eV between those cases, r²SCAN+rVV10 had the right sign in 8, and was off by 0.63 eV (39%) on average. Most of the references rest on desorption peaks with an assumed prefactor, and are uncertain by about 15%. The largest misses, on diamond, are each for one mechanism. RPBE has no dispersion term, so can put a state that dispersion binds, as it does a large adsorbed molecule, far too high. The methods' agreement is therefore also counted without it."}], "members": [{"member": "H", "note": "Its own record lists a doubt.", "r²SCAN+rVV10": 2.42, "HSE06-D3(BJ)": 2.41, "rev-vdW-DF2": 1.99, "RPBE": 1.7, "ωB97M-V on a cluster": 2.51}, {"member": "none", "note": "Its own record lists a doubt.", "r²SCAN+rVV10": 1.72, "HSE06-D3(BJ)": 1.66, "rev-vdW-DF2": 1.41, "RPBE": 1.07}], "agreement": {"margin": 0.03, "all methods but RPBE and ωB97M-V on a cluster": {"on_each_member's_sign": {"agree": 2, "disagree": 0}, "on_each_pair's_order": {"agree": 1, "disagree": 0}}, "all methods": {"on_each_member's_sign": {"agree": 2, "disagree": 0}, "on_each_pair's_order": {"agree": 1, "disagree": 0}}, "HSE06-D3(BJ) against r²SCAN+rVV10": {"on_each_member's_sign": {"agree": 2, "disagree": 0}, "on_each_pair's_order": {"agree": 1, "disagree": 0}, "mean_difference": -0.035, "mean_absolute_difference_as_percent_of_the_mean_size": 1.7, "mean_absolute_difference_in_changes_between_members_as_percent_of_their_mean_size": 7.1}, "rev-vdW-DF2 against r²SCAN+rVV10": {"on_each_member's_sign": {"agree": 2, "disagree": 0}, "on_each_pair's_order": {"agree": 1, "disagree": 0}, "mean_difference": -0.37, "mean_absolute_difference_as_percent_of_the_mean_size": 17.9, "mean_absolute_difference_in_changes_between_members_as_percent_of_their_mean_size": 17.1}, "RPBE against r²SCAN+rVV10": {"on_each_member's_sign": {"agree": 2, "disagree": 0}, "on_each_pair's_order": {"agree": 1, "disagree": 0}, "mean_difference": -0.685, "mean_absolute_difference_as_percent_of_the_mean_size": 33.1, "mean_absolute_difference_in_changes_between_members_as_percent_of_their_mean_size": 10.0}}}, {"quantity": "the reaction energy, in eV", "methods_and_checks": [{"for": ["H"], "about": "Plane-wave PAW DFT on slabs in the DFT code, with no zero-point terms. A learned potential proposed the structures, r²SCAN+rVV10 converged them, and any other method is a single point on those. This sort of step missed our check against measurements. Against 6 measured barriers to the desorption of H₂ from Si, Ge and diamond, and of HCl and HBr from Ge, with zero-point terms added and the lowest of our mechanisms for each, r²SCAN+rVV10 was off by 0.33 eV on average (15% of their mean size), and too high in 4. On the same structures the error was 0.34 eV (15%) in HSE06-D3(BJ), 0.43 eV (19%) in rev-vdW-DF2, 0.49 eV (21%) in RPBE. Of 8 differences over 0.3 eV between those cases, r²SCAN+rVV10 had the right sign in 8, and was off by 0.63 eV (39%) on average. Most of the references rest on desorption peaks with an assumed prefactor, and are uncertain by about 15%. The largest misses, on diamond, are each for one mechanism. RPBE has no dispersion term, so can put a state that dispersion binds, as it does a large adsorbed molecule, far too high. The methods' agreement is therefore also counted without it. A value “on a cluster” is a hybrid's on the slab, corrected to the named method on a cluster that is cut from it, and so isn't independent of that hybrid's."}, {"for": ["none"], "about": "Plane-wave PAW DFT on slabs in the DFT code, with no zero-point terms. A learned potential proposed the structures, r²SCAN+rVV10 converged them, and any other method is a single point on those. This sort of step missed our check against measurements. Against 6 measured barriers to the desorption of H₂ from Si, Ge and diamond, and of HCl and HBr from Ge, with zero-point terms added and the lowest of our mechanisms for each, r²SCAN+rVV10 was off by 0.33 eV on average (15% of their mean size), and too high in 4. On the same structures the error was 0.34 eV (15%) in HSE06-D3(BJ), 0.43 eV (19%) in rev-vdW-DF2, 0.49 eV (21%) in RPBE. Of 8 differences over 0.3 eV between those cases, r²SCAN+rVV10 had the right sign in 8, and was off by 0.63 eV (39%) on average. Most of the references rest on desorption peaks with an assumed prefactor, and are uncertain by about 15%. The largest misses, on diamond, are each for one mechanism. RPBE has no dispersion term, so can put a state that dispersion binds, as it does a large adsorbed molecule, far too high. The methods' agreement is therefore also counted without it."}], "members": [{"member": "H", "note": "Its own record lists a doubt.", "r²SCAN+rVV10": 2.42, "HSE06-D3(BJ)": 2.41, "rev-vdW-DF2": 1.99, "RPBE": 1.7, "ωB97M-V on a cluster": 2.51}, {"member": "none", "note": "Its own record lists a doubt.", "r²SCAN+rVV10": 1.72, "HSE06-D3(BJ)": 1.66, "rev-vdW-DF2": 1.41, "RPBE": 1.06}], "agreement": {"margin": 0.03, "all methods but RPBE and ωB97M-V on a cluster": {"on_each_member's_sign": {"agree": 2, "disagree": 0}, "on_each_pair's_order": {"agree": 1, "disagree": 0}}, "all methods": {"on_each_member's_sign": {"agree": 2, "disagree": 0}, "on_each_pair's_order": {"agree": 1, "disagree": 0}}, "HSE06-D3(BJ) against r²SCAN+rVV10": {"on_each_member's_sign": {"agree": 2, "disagree": 0}, "on_each_pair's_order": {"agree": 1, "disagree": 0}, "mean_difference": -0.035, "mean_absolute_difference_as_percent_of_the_mean_size": 1.7, "mean_absolute_difference_in_changes_between_members_as_percent_of_their_mean_size": 7.1}, "rev-vdW-DF2 against r²SCAN+rVV10": {"on_each_member's_sign": {"agree": 2, "disagree": 0}, "on_each_pair's_order": {"agree": 1, "disagree": 0}, "mean_difference": -0.37, "mean_absolute_difference_as_percent_of_the_mean_size": 17.9, "mean_absolute_difference_in_changes_between_members_as_percent_of_their_mean_size": 17.1}, "RPBE against r²SCAN+rVV10": {"on_each_member's_sign": {"agree": 2, "disagree": 0}, "on_each_pair's_order": {"agree": 1, "disagree": 0}, "mean_difference": -0.69, "mean_absolute_difference_as_percent_of_the_mean_size": 33.3, "mean_absolute_difference_in_changes_between_members_as_percent_of_their_mean_size": 8.6}}}]}